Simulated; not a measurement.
{"formula": "AgCdInS3", "space_group": "Cm", "property": "Pockels effect", "method": {"name": "r²SCAN perturbation theory for χ⁽²⁾, the Raman tensors and the Born charges, and r²SCAN+rVV10 finite displacements for the vibrations at Γ, in a clamped cell at 0 K and at low optical frequency", "program": "The DFT code, with our own scripts for combining those by Veithen, Gonze and Ghosez's formula", "known_error": "The error of these figures isn't known, since our tests against measurement counted no such run."}, "notes": ["The remaining notes are on the crystal's structure and ground state.", "r²SCAN+rVV10 puts Cu's and Ag's filled d levels too high, so such a compound's gap is typically 0.6 to 1.1 eV too narrow, and can close."], "caution": "Some of these results are doubtful; see the notes after them.", "values": {"largest_r_pm_per_V": null, "largest_n3r_pm_per_V": null, "largest_n3r_over_the_permittivity_along_the_field_pm_per_V": null}, "structure": {"cell": {"a": 13.647, "b": 4.076, "c": 5.87, "beta": 115.59}, "sites": [["Ag", "2a", 0, 0, 0], ["Cd", "2a", 0.3358, 0, 0.3373], ["In", "2a", 0.6627, 0, 0.6511], ["S", "2a", 0.167, 0, 0.9073], ["S", "2a", 0.5004, 0, 0.2547], ["S", "2a", 0.829, 0, 0.5848]], "relaxed_in": "r²SCAN+rVV10", "starting_structure": "a calculated one, made by putting other elements into a structure from the Materials Project or the Crystallography Open Database and relaxing it with the learned potential PET-OMat"}, "ground_state": {"method": "r²SCAN+rVV10", "program": "dft", "energy_above_hull_meV_per_atom": 20, "magnetic_order": "none"}, "notes_on_the_results": {"notes": ["This run failed a check, so its figures are only in these notes, as calculated, and aren't given as values. In r²SCAN+rVV10 the least direct gap is only 0.58 eV, under our limit of 0.7 eV, below which a response of third order depends strongly on the gap, and may not be converged.", "The electrons' response keeps r²SCAN's own gap, which is about 0.6 eV on its k-mesh, though a mesh can miss the band edges. The cell is clamped, as above its acoustic resonances, so the part that a piezoelectric strain adds is left out.", "r in pm/V, with its electrons' and its ions' parts in brackets, and x along a, y along b and z normal to both: r₁₁ = −5.26 (−3.75, −1.50), r₃₃ = +3.14 (+2.30, +0.84), r₃₁ = +2.76 (+1.10, +1.67), r₅₃ = +2.38 (+1.11, +1.27), r₅₁ = +1.87 (+0.99, +0.88), r₁₃ = +1.31 (+1.01, +0.30), and the other independent entries are smaller.", "The largest coefficient for any polarisation of the light and direction of the field is 5.68 pm/V, for light polarised at θ = 78° from z and φ = 180° from x, and a field at θ = 85° from z and φ = 180° from x. The clamped permittivity along that field is 9.24.", "Of that coefficient, taken as positive, the electrons give +3.98 pm/V and the ions +1.70. The ions' largest parts come from the vibrations at 225 cm⁻¹ (+2.32 pm/V, with its kinetic energy 80% on S) and 264 cm⁻¹ (−1.01 pm/V, with 85% on S).", "The electrons' refractive index n at low frequency is 2.516 for light polarised at θ = 74° from z and φ = 0° from x; 2.531 at θ = 16° from z and φ = 180° from x; 2.538 along b (x lies along a, and z is normal to a and b). A field E changes the refractive index n by −n³rE/2.", "The product n³r reaches 90.9 pm/V, for about the same light and field as r.", "The ratio of n³r to the clamped permittivity along the field reaches 9.84 pm/V, for about the same light and field as r."]}, "run_times": {"this_property": ["r²SCAN DFPT Raman tensors and χ⁽²⁾ with their ground state (6 atoms, 144 k-points, 700-point k-mesh for the density and further k-points of its own for the field's response): 7.0 min on 16 vCPUs (AMD EPYC).", "r²SCAN+rVV10 finite-difference Γ-point phonons with their ground state (6 atoms, 243 k-points): 4.0 min on 4 vCPUs (Intel Xeon 6975P-C).", "r²SCAN DFPT permittivity and Born charges with their ground state (6 atoms, 243 k-points, further k-points of its own for the field's response): 4.7 min on 4 vCPUs (Intel Xeon Platinum 8488C).", "Together these used 2.5 vCPU-hours."]}}